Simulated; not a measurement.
{"formula": "YPO4·2H2O", "space_group": "C2/c", "property": "spin–orbit splittings at the band edges", "method": {"name": "r²SCAN with spin–orbit coupling", "program": "dft", "known_error": "In our tests on 11 semiconductors with no atom heavier than tellurium, r²SCAN's split-off energies were typically 5% under the measured ones (in Carrier and Wei, arXiv:cond-mat/0403409), while its gaps are usually too narrow, and its spin splittings have had only one test against measurement (Sakano et al., arXiv:1205.3005)."}, "notes": ["The bands, and so the gap, were made self-consistent with spin–orbit coupling, with no atom moved.", "The crystal has an inversion, which with time reversal keeps every level twofold, so no band's spins are split.", "Coordinates of k are in the reciprocal axes of the conventional cell.", "The remaining notes are on the crystal's structure and ground state.", "The gap in r²SCAN+rVV10 is typically 20 to 30% too narrow, by our tests."], "values": {"r²SCAN_gap_without_the_coupling_eV": 6.62, "r²SCAN_gap_with_the_coupling_eV": 6.62, "valence_top_at": "near k = (0.44, 0, −0.17)", "conduction_bottom_at": "Γ", "valence_spin_splitting_meV": 0, "valence_spin_splitting_coefficient_α_eV_Å": 0, "conduction_spin_splitting_meV": 0, "conduction_spin_splitting_coefficient_α_eV_Å": 0}, "structure": {"cell": {"a": 6.136, "b": 14.89, "c": 5.551, "beta": 116.04}, "sites": [["Y", "4e", 0, 0.1697, 0.25], ["H", "8f", 0.2478, 0.0847, 0.7638], ["H", "8f", 0.2484, 0.0013, 0.5868], ["P", "4e", 0, 0.6696, 0.25], ["O", "8f", 0.0871, 0.2719, 0.5806], ["O", "8f", 0.2213, 0.0666, 0.5821], ["O", "8f", 0.2243, 0.3873, 0.922]], "relaxed_in": "r²SCAN+rVV10", "starting_structure": "a calculated one from the Materials Project"}, "ground_state": {"method": "r²SCAN+rVV10", "program": "dft", "energy_above_hull_meV_per_atom": 10, "magnetic_order": "none"}, "notes_on_the_results": {"notes": ["Without the coupling, neither edge is a threefold level that lies clear of the other bands, so no split-off energy is given."]}, "run_times": {"this_property": ["r²SCAN single point (24 atoms, 48 k-points): 7 s on 4 vCPUs (AMD EPYC).", "r²SCAN single point (24 atoms, 192 k-points): 10 s on 16 vCPUs (AMD EPYC).", "r²SCAN single point with band energies (24 atoms, 48 k-points, bands at 98 k-points): 9 s on 16 vCPUs (AMD EPYC).", "r²SCAN single point with band energies (24 atoms, 48 k-points, bands at 15 k-points): 7 s on 4 vCPUs (AMD EPYC).", "r²SCAN+SOC single point with band energies (24 atoms, 48 k-points, with a search for the band edges over many further k-points): 19 s on 16 vCPUs (AMD EPYC).", "Together these used 11 vCPU-minutes."]}}